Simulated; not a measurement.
{"formula": "AgInTeSe", "space_group": "Cc", "property": "point defect", "of": {"defect": "N on Se's site"}, "method": {"name": "HSE06 supercell at one k-point, with the atoms held where r²SCAN+rVV10 left them after a search in PBEsol, and corrected for its size", "program": "VASP 6.6.1, with our DFT code for the band gap and the permittivities, and pydefect 0.10.1 for the correction"}, "notes": ["Charges from +1 to −1 were calculated, in a supercell of 48 atoms whose images lie 11.7 Å apart. There, at one mean-value k-point, away from Γ, VASP relaxed nine defect structures with PBEsol, and then, with r²SCAN+rVV10, the best at each charge that the defect held. A relaxation stops, often at its first step in the second functional, once it is predicted to gain under 4 meV more in the first or 8 meV in the second, and that gain is counted. One that runs out of steps may have up to 50 meV left. The size correction (after Kumagai and Oba) uses a static permittivity of 10.3 to 11.2 by axis, from our DFT code's perturbation theory with r²SCAN. That functional gives this crystal a direct gap of only 0.48 eV, so the permittivity is a rough one, from a coarse k-mesh that avoids the points of high symmetry.", "Only the nearest neighbours are listed, so longer bonds may be left out.", "A shallow level's depth isn't the hybrid's own, since the model takes its mass and permittivity from the study in r²SCAN.", "The remaining notes are on the crystal's structure and ground state.", "r²SCAN+rVV10 puts Cu's and Ag's filled d levels too high, so such a compound's gap is typically 0.6 to 1.1 eV too narrow, and can close.", "With spin–orbit coupling a gap in r²SCAN+rVV10 is usually too narrow, so it needn't be nearer the real one than the gap without."], "values": {"host_band_gap_eV": 0.92, "stable_charges": [0, -1], "transition_levels": [{"charges": "0/-1", "above_valence_band_eV": 0.04, "below_conduction_band_eV": 0.88, "kind": "shallow acceptor"}]}, "structure": {"cell": {"a": 8.888, "b": 8.899, "c": 7.527, "beta": 125.23}, "sites": [["Ag", "4a", 0, 0.1396, 0], ["In", "4a", 0.0198, 0.383, 0.4984], ["Te", "4a", 0.135, 0.1214, 0.7482], ["Se", "4a", 0.1362, 0.3796, 0.2495]], "relaxed_in": "r²SCAN+rVV10", "starting_structure": "a calculated one from the Open Quantum Materials Database"}, "ground_state": {"method": "r²SCAN+rVV10", "program": "our DFT code", "energy_above_hull_meV_per_atom": 7, "magnetic_order": "none"}, "notes_on_the_results": {"notes": ["VASP then ran HSE06 on two of the defect's structures and on the perfect cell, with the atoms held. Those are the states that were stable in r²SCAN or might become so, and the hybrid hasn't tested any other charge. The valence-band top is the perfect cell's highest level, moved by r²SCAN's step from its k-point to the true top, and the gap of 0.9 eV is HSE06's by our DFT code. These values leave out spin–orbit coupling, which narrows the ground state's gap by 0.10 eV.", "As the Fermi level rises through the gap, the defect's charge goes from 0 to −1. (0/−1) is shallow: no deeper state of its hole was found, and a hydrogen-like model with a calculated band mass of 0.37 free-electron masses binds it by roughly 0.045 eV. No positive state was found to be stable in the gap.", "Counting from the valence-band top, the study from r²SCAN+rVV10's energies, in the same gap, has (0/−1) shallow, about 0.045 eV from the valence-band top by a hydrogen-like model.", "At a charge of −1, it has 2 In at 2.10 Å and 2 Ag at 2.20 Å, where Se had 2 In at 2.61 Å and 2 Ag at 2.64 Å, and lies 0.3 Å off the site."], "on_the_method": {"known_error": "Only two deep acceptors' levels were checked, which were 0.06 and 0.13 eV deeper than measured."}}, "run_times": {"this_property": ["Our DFT code, r²SCAN single point, 2 runs (8 atoms): 12 s (36 k-points) and 30 s (180 k-points) on 4 vCPUs (AMD EPYC).", "Our DFT code, r²SCAN single point with band energies (8 atoms, 100 k-points, bands at 146 k-points): 18 s on 16 vCPUs (AMD EPYC).", "Our DFT code, r²SCAN single point with band energies (8 atoms, 100 k-points, bands at 5 k-points): 19 s on 4 vCPUs (AMD EPYC).", "Our DFT code, HSE06 single point with band energies (8 atoms, 75 k-points, bands at 1 k-point): 2.7 min on 16 vCPUs (AMD EPYC).", "Our DFT code, HSE06 single point (8 atoms, 75 k-points): 2.3 min on 16 vCPUs (AMD EPYC).", "Our DFT code, r²SCAN single point with band energies (8 atoms, 75 k-points, bands at 4 k-points): 14 s on 4 vCPUs (AMD EPYC).", "Our DFT code, r²SCAN DFPT permittivity and Born charges with their ground state (8 atoms, 32 k-points): 2.3 min on 16 vCPUs (AMD EPYC).", "Our DFT code, r²SCAN DFPT Γ-point phonons with their ground state (8 atoms, 32 k-points): 12 min on 16 vCPUs (AMD EPYC).", "pydefect, finite-size charge corrections, 9 runs: 2 s each on 4 vCPUs (AMD EPYC), summing to 18 s.", "Its runs, timed or not, include those on the perfect crystal, and the semilocal search for the defect's structures."]}}